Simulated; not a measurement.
{"formula": "ScZr4Ti", "space_group": "C2/c", "property": "plasma frequency and Fermi velocity", "method": {"name": "r²SCAN", "program": "The DFT code and BoltzTraP2 26.3.1", "known_error": "In our tests on 28 metals, its plasma frequencies missed the measured ones by 13% in the median and were mostly too high, most of all in the magnets Fe and FeSn, at 1.7 and 2.6 times the measured."}, "notes": ["BoltzTraP2 interpolated the bands from 1692 irreducible k-points. The sums over the Fermi surface are at 300 K, without spin–orbit coupling. The plasma frequency is Drude's, unscreened. All electrons are taken to have one mean free path λ, which isn't calculated. Correlations that make electrons heavier are left out."], "structure": {"cell": {"a": 7.641, "b": 13.059, "c": 5.833, "beta": 111.53}, "sites": [["Sc", "4e", 0, 0.0967, 0.25], ["Zr", "8f", 0.0922, 0.3082, 0.5476], ["Zr", "8f", 0.2056, 0.1079, 0.8559], ["Ti", "4e", 0, 0.5021, 0.25]], "relaxed_in": "r²SCAN", "starting_structure": "a calculated one from the Alexandria database"}, "values": {"plasma_frequency_eV": 2.29, "rms_fermi_velocity_1e5_m_per_s": 2.06, "resistivity_times_mean_free_path_1e-16_ohm_m2": 20.6, "lowest_plasma_frequency_eV": 1.54, "highest_plasma_frequency_eV": 2.96, "resistivity_times_mean_free_path_along_best_axis_1e-16_ohm_m2": 13.1, "resistivity_times_mean_free_path_along_worst_axis_1e-16_ohm_m2": 40.1}, "ground_state": {"method": "r²SCAN", "program": "dft", "energy_above_hull_meV_per_atom": 97, "magnetic_order": "none"}, "notes_on_the_results": {"notes": ["The plasma frequency is 2.96 eV at 10° from a, 2.16 at 10° from the normal to the ab plane and 1.54 along b, with a root mean square of 2.29. On their own k-mesh, these sums have 1.07 states per eV and atom at the Fermi level.", "The resistivity times λ is 13.1 × 10⁻¹⁶ Ω m² at 10° from the normal to the bc plane, 22.6 at 10° from c and 40.1 along b, with a harmonic mean of 20.6."]}, "run_times": {"this_property": ["r²SCAN single point with band energies, 8 runs (12 atoms, 162 k-points): from 19 s (bands at 89 k-points) to 83 s (bands at 846 k-points) on 16 vCPUs (Intel Xeon), summing to 6.5 min.", "BoltzTraP2, band interpolation and Boltzmann transport, 4 runs (12 atoms, 10 bands): from 5 s (89 irreducible k-points) to 24 s (1,692 irreducible k-points) on 4 vCPUs (AMD EPYC), summing to 41 s.", "Together these used 1.8 vCPU-hours."]}}